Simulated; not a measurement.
{"series": "surface segregation, as the strain changes (dopant: Ga; crystal: Ge; face: (001)-2×1; cover: none; in a cell of four dimers)", "what_changes": "the strain", "about": "These values are gathered from the members' own records, and the series may have further members that aren't given here. A pair of members is compared in the methods that have both. The methods disagree on it if two put it in opposite orders, each by more than any stated margin, and it's otherwise too close to tell if one is within that margin. Signs are counted likewise. A percentage is null where the mean size is within the margin. Agreement between methods doesn't show that they're right.", "quantities": [{"quantity": "the segregation energy from a deep layer to the lowest site in the outermost layer of the atoms that it replaces, with any cover left in place, in eV", "methods_and_checks": ["Plane-wave PAW DFT on slabs in the DFT code, with no zero-point terms. The structures were relaxed with r²SCAN+rVV10, and any other method is a single point on those. This sort of step missed our check against measurements. Against 6 measured segregation enthalpies on Si(001) and Ge(001), r²SCAN+rVV10 was off by 0.29 eV on average (53% of their mean size), and too low in 4. On the same structures the error was 0.30 eV (53%) in HSE06-D3(BJ), 0.26 eV (47%) in rev-vdW-DF2, 0.28 eV (51%) in RPBE. Of 9 differences over 0.3 eV between those cases, r²SCAN+rVV10 had the right sign in 8, and was off by 0.39 eV (72%) on average. The references are all one laboratory's, from growth that may not have reached equilibrium, and no compound was checked. RPBE has no dispersion term, so can put a state that dispersion binds, as it does a large adsorbed molecule, far too high. The methods' agreement is therefore also counted without it. "], "members": [{"member": "strained by −3.0% in its plane", "r²SCAN+rVV10": -0.37, "HSE06-D3(BJ)": -0.43, "rev-vdW-DF2": -0.33, "RPBE": -0.4}, {"member": "none", "note": "Its own record lists a doubt.", "r²SCAN+rVV10": -0.32, "HSE06-D3(BJ)": -0.36, "rev-vdW-DF2": -0.29, "RPBE": -0.35}], "agreement": {"margin": 0.03, "all methods but RPBE": {"on_each_member's_sign": {"agree": 2, "disagree": 0}, "on_each_pair's_order": {"agree": 1, "disagree": 0}}, "all methods": {"on_each_member's_sign": {"agree": 2, "disagree": 0}, "on_each_pair's_order": {"agree": 1, "disagree": 0}}, "HSE06-D3(BJ) against r²SCAN+rVV10": {"on_each_member's_sign": {"agree": 2, "disagree": 0}, "on_each_pair's_order": {"agree": 1, "disagree": 0}, "mean_difference": -0.05, "mean_absolute_difference_as_percent_of_the_mean_size": 14.5, "mean_absolute_difference_in_changes_between_members_as_percent_of_their_mean_size": 40.0}, "rev-vdW-DF2 against r²SCAN+rVV10": {"on_each_member's_sign": {"agree": 2, "disagree": 0}, "on_each_pair's_order": {"agree": 1, "disagree": 0}, "mean_difference": 0.035, "mean_absolute_difference_as_percent_of_the_mean_size": 10.1, "mean_absolute_difference_in_changes_between_members_as_percent_of_their_mean_size": 20.0}, "RPBE against r²SCAN+rVV10": {"on_each_member's_sign": {"agree": 2, "disagree": 0}, "on_each_pair's_order": {"agree": 1, "disagree": 0}, "mean_difference": -0.03, "mean_absolute_difference_as_percent_of_the_mean_size": 8.7, "mean_absolute_difference_in_changes_between_members_as_percent_of_their_mean_size": 0.0}}}, {"quantity": "the segregation energy from a deep layer to the lowest site in the second outermost layer of the atoms that it replaces, with any cover left in place, in eV", "methods_and_checks": ["Plane-wave PAW DFT on slabs in the DFT code, with no zero-point terms. The structures were relaxed with r²SCAN+rVV10, and any other method is a single point on those. This sort of step missed our check against measurements. Against 6 measured segregation enthalpies on Si(001) and Ge(001), r²SCAN+rVV10 was off by 0.29 eV on average (53% of their mean size), and too low in 4. On the same structures the error was 0.30 eV (53%) in HSE06-D3(BJ), 0.26 eV (47%) in rev-vdW-DF2, 0.28 eV (51%) in RPBE. Of 9 differences over 0.3 eV between those cases, r²SCAN+rVV10 had the right sign in 8, and was off by 0.39 eV (72%) on average. The references are all one laboratory's, from growth that may not have reached equilibrium, and no compound was checked. RPBE has no dispersion term, so can put a state that dispersion binds, as it does a large adsorbed molecule, far too high. The methods' agreement is therefore also counted without it. "], "members": [{"member": "strained by −3.0% in its plane", "r²SCAN+rVV10": 0.02, "HSE06-D3(BJ)": 0.0, "rev-vdW-DF2": 0.02, "RPBE": -0.02}, {"member": "none", "note": "Its own record lists a doubt.", "r²SCAN+rVV10": 0.05, "HSE06-D3(BJ)": 0.02, "rev-vdW-DF2": 0.04, "RPBE": 0.02}], "agreement": {"margin": 0.03, "all methods but RPBE": {"on_each_member's_sign": {"agree": 0, "disagree": 0, "too_close_to_tell": 2}, "on_each_pair's_order": {"agree": 0, "disagree": 0, "too_close_to_tell": 1}}, "all methods": {"on_each_member's_sign": {"agree": 0, "disagree": 0, "too_close_to_tell": 2}, "on_each_pair's_order": {"agree": 0, "disagree": 0, "too_close_to_tell": 1}}, "HSE06-D3(BJ) against r²SCAN+rVV10": {"on_each_member's_sign": {"agree": 0, "disagree": 0, "too_close_to_tell": 2}, "on_each_pair's_order": {"agree": 0, "disagree": 0, "too_close_to_tell": 1}, "mean_difference": -0.025, "mean_absolute_difference_as_percent_of_the_mean_size": 71.4, "mean_absolute_difference_in_changes_between_members_as_percent_of_their_mean_size": 33.3}, "rev-vdW-DF2 against r²SCAN+rVV10": {"on_each_member's_sign": {"agree": 1, "disagree": 0, "too_close_to_tell": 1}, "on_each_pair's_order": {"agree": 0, "disagree": 0, "too_close_to_tell": 1}, "mean_difference": -0.005, "mean_absolute_difference_as_percent_of_the_mean_size": 14.3, "mean_absolute_difference_in_changes_between_members_as_percent_of_their_mean_size": 33.3}, "RPBE against r²SCAN+rVV10": {"on_each_member's_sign": {"agree": 0, "disagree": 0, "too_close_to_tell": 2}, "on_each_pair's_order": {"agree": 0, "disagree": 0, "too_close_to_tell": 1}, "mean_difference": -0.035, "mean_absolute_difference_as_percent_of_the_mean_size": 100.0, "mean_absolute_difference_in_changes_between_members_as_percent_of_their_mean_size": 33.3}}}]}